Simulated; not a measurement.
{"formula": "GaTaO4", "space_group": "P2/c", "property": "point defect", "of": {"defect": "interstitial H"}, "method": {"name": "r²SCAN supercell at one k-point, searched from several starting structures in PBEsol, corrected for its size, and set against HSE06's band edges, with the energies of the states that are stable or nearly so from a larger supercell of 192 atoms", "program": "VASP 6.6.1, with our DFT code for the band edges and the permittivity, and pydefect 0.10.1 for the correction", "known_error": "This sort of defect wasn't checked systematically, but donors' levels deeper than 0.1 eV were 0.4 eV from measured ones on average, and anion vacancies' 0.6 eV; formation energies were 0.5 eV off for Schottky and Frenkel pairs, nearly all in halides, and a like calculation of neutral oxygen vacancies was 0.8 eV off; those tests had no larger supercell."}, "notes": ["Charges from +1 to −1 were calculated, in a supercell of 96 atoms whose images lie 10.7 Å apart. There, at one mean-value k-point, away from Γ, VASP relaxed 17 defect structures with PBEsol, and then, with r²SCAN, the best at each charge that the defect held. A relaxation stops, often at its first step in the second functional, once it is predicted to gain under 4 meV more in the first or 8 meV in the second, and that gain is counted. One that runs out of steps may have up to 50 meV left. The size correction (after Kumagai and Oba) uses a static permittivity of 19 to 26 by axis.", "Only its likeliest places were calculated, so a lower one may have been missed. Only the nearest neighbours are listed, so longer bonds may be left out. In such a compound of Ta, HSE06's gap may be too wide as well as too narrow, and the levels' depths err with it. The edges' error also passes into the formation energies of charged states, and of those with a shallow or localised carrier.", "The remaining notes are on the crystal's structure and ground state.", "In a wide-gap oxide of Ti, V, Nb, Ta, Mo or W, the gap in r²SCAN is typically 0 to 15% below the measured edge of absorption, by our tests."], "caution": "Some of these results are doubtful; see the notes after them.", "structure": {"cell": {"a": 4.595, "b": 5.574, "c": 4.966, "beta": 90.53}, "sites": [["Ga", "2e", 0, 0.1617, 0.25], ["Ta", "2f", 0.5, 0.6797, 0.25], ["O", "4g", 0.229, 0.1139, 0.9206], ["O", "4g", 0.2718, 0.386, 0.4194]], "relaxed_in": "r²SCAN", "starting_structure": "a calculated one from the Materials Cloud three-dimensional crystals database, as copied in the data set Massive Atomic Diversity"}, "values": {"host_band_gap_eV": 5.14, "stable_charges": [1, 0], "further_charges_may_be_stable": true, "transition_levels": [{"charges": "+1/0", "above_valence_band_eV": 4.52, "below_conduction_band_eV": 0.62, "kind": "electron localised at the defect"}], "formation_energy_with_fermi_level_at_valence_band_top_eV": {"+1": -2.54, "0": 1.99, "-1": 7.14}, "formation_energy_with_fermi_level_in_mid_gap_eV": 0.03, "growth_for_these_energies": {"favours_the_defect": "most", "chemical_potentials_from_elements_at_0_K_eV": {"H": -0.71}, "in_equilibrium_with": ["H₂ gas at 1000 K and 1 bar"]}, "unpaired_electrons": {"+1": 0, "0": 1}, "capture_of_a_carrier": {"charge_before": 0, "captures": "hole", "zero_phonon_line_eV": 4.52, "relaxation_energy_eV": 1.05, "mean_phonon_energy_meV": 70, "huang_rhys_factor": 15.0, "classical_barrier_to_nonradiative_capture_eV": 2.85, "emission_peak_if_radiative_eV": 3.47, "emission_width_at_300_K_eV": 0.68}}, "ground_state": {"method": "r²SCAN", "program": "our DFT code", "energy_above_hull_meV_per_atom": 0, "magnetic_order": "none"}, "notes_on_the_results": {"notes": ["Aligned by the mean electrostatic potential, HSE06's valence-band top lies 0.75 eV below r²SCAN's, and its conduction-band bottom 0.32 eV above r²SCAN's, whose gap is 4.07 eV with the supercell's settings. These values leave out spin–orbit coupling, which hardly changes the ground state's gap. Unless it is said below, a deep level stays put while those edges move, so its depth changes by that edge's shift.", "With r²SCAN, VASP also relaxed the states that are stable or nearly so in a larger supercell, of 192 atoms whose images lie 13.5 Å apart, and corrected them likewise. That changed their energies by 0.00 eV at +1, +0.01 eV at 0 with the electron trapped and 0.00 eV at −1. The results include those changes, while the structures, the relaxation that follows a capture and any other state's energy are the first cell's. Counting from the valence-band top, the first cell alone gave (+1/0) at 4.52 eV.", "At the level (+1/0) the electron is localised on a pair of Ta that were 3.16 Å apart. Its energy is taken from the orbital that it fills, in the distorted cell with that orbital empty, since r²SCAN would spread it out, and moves with the conduction-band bottom from r²SCAN to HSE06. It isn't known whether the defect can turn negative, since no starting structure put a second electron into the first one's distortion.", "At a charge of +1, it has 1 O at 1.04 Å. At a charge of 0 the defect has the localised electron. It is shared by two Ta, which close from 3.16 to 2.95 Å and hold 44% and 24% of its orbital.", "At a charge of −1 it or the atoms near it can rearrange, but the best such structure that was found misses being stable by 0.01 eV where it comes nearest: it has 1 Ta at 1.69 Å and 1 O at 2.03 Å.", "At a charge of 0 the defect can capture a hole from the valence-band top, which frees 4.52 eV. The atoms then move, by 2.8 amu^½ Å in mass-weighted distance, and give 1.05 eV to phonons, so the emission peaks at 3.47 eV. Of that relaxation, 0.30 eV is the correction for the cell's size, mostly for the ions' polarisation beyond it. The motion and its forces are only those within the cell. By the forces that set off that motion, the phonons' mean energy is 70 meV, and so the Huang–Rhys factor is 15. That makes the band 0.64 eV wide at half its height in the cold, and 0.68 eV at 300 K. The two states' parabolas cross 2.9 eV up, which is the classical barrier to capture without light. Any error in HSE06's gap passes into these energies. Stiff modes rule the phonons' mean energy, so the Huang–Rhys factor is a lower bound. The hole is taken from its band's edge, though by this method it first traps itself in this crystal, by 0.68 eV, which would lower the zero-phonon line by as much. In our tests in GaN, this method's emission peaks were 0.15 to 0.9 eV too low.", "By this method an electron also traps itself in the perfect crystal, by 0.27 eV, so no more than the rest of its depth binds it to the defect.", "H₂ is taken as no richer than at 1000 K and 1 bar, and all else is at 0 K. Steam and hydrogen's other gaseous compounds are counted only as solids at 0 K, so in a crystal that hydrogen reduces easily the true formation energy is higher. With the Fermi level less than 2.54 eV above the valence-band top its energy is below zero, so it would form until it had pushed the Fermi level back."]}, "run_times": {"this_property": ["Our DFT code, r²SCAN single point (12 atoms, 72 k-points): 7 s on 4 vCPUs (Intel Xeon 6975P-C).", "Our DFT code, HSE06 single point with band energies (12 atoms, 48 k-points, bands at 11 k-points): 92 s on 16 vCPUs (AMD EPYC).", "Our DFT code, r²SCAN single point with band energies (12 atoms, 160 k-points, bands at 4 k-points): 10 s on 4 vCPUs (AMD EPYC).", "Our DFT code, r²SCAN DFPT Γ-point phonons, permittivity and Born charges with their ground state (12 atoms, 72 k-points, further k-points of its own for the field's response): 22 s on 16 vCPUs (AMD EPYC).", "pydefect, finite-size charge corrections, 28 runs: 2 to 4 s each on 4 vCPUs, summing to 76 s.", "Its runs, timed or not, include those on the perfect crystal, and any on an element, but not those behind its hull of competing phases."]}}